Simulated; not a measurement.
{"fragment": "CH3NC(CH3)N", "formula": "C3H6N2", "face": "NiAl(100)", "about": "Part of a network of reactions for the thermal atomic layer deposition of NiAl on itself. The slab was cut from the crystal at rev-vdW-DF2's lattice (a = 2.881 Å), and is 8.6 Å thick, with its lowest 57% of atoms held and Al outermost. In rev-vdW-DF2 its surface energy is 26% above that of the lowest face that was tried, (110), at chemical potentials midway between those of the film's equilibria with its two neighbouring solids. In rev-vdW-DF2's tests of this slab with Cl, CO and an adatom, a finer k-mesh than the energies' moved an energy of adsorption by up to 0.02 eV (1.4%), a wider cell (where the site was the same) by 0.007 eV (0.4%), and more held layers by 0.03 eV (1.9%), where the percentages are of those energies' mean size.", "method": "Plane-wave PAW DFT. rev-vdW-DF2 made the structures and vibrations, from starts that learned potentials proposed, and r²SCAN+rVV10, optB88-vdW and RPBE are single points on those structures. optB88-vdW is close kin to rev-vdW-DF2, so their agreement shows little, and RPBE has no dispersion, so it binds large fragments too weakly. A star marks what is adsorbed. Each fragment is alone in its cell on a clean face, where a film that grows is crowded and rough. Energies are electronic, with no zero-point energy unless they say so. The slab is Al48Ni36, with its lowest 48 atoms held, in a cell of 1.00 nm² by 27.5 Å, with a dipole correction. Its k-mesh is 2×2 shifted for structures and 3×3 shifted for energies, which are extrapolated from a Gaussian smearing of 0.2 eV. Each energy had a search for lower electronic states. rev-vdW-DF2's also tested for a magnet, and the other methods have spin only where it found one. Free molecules and solids were relaxed in rev-vdW-DF2 too, in cells and meshes of their own, and each method has one cutoff for them and the slab. Atoms count as bonded within 1.22 times the sum of their covalent radii plus 0.1 Å, and hollows of different stacking aren't told apart. Wavenumbers are with the slab held still, so by the reduced mass the stretch of a bond to one of its atoms is too low, by up to about half where that atom is much the lighter.", "search": "The learned potential PET-MAD relaxed 112 starts, which were made by docking it at random sites. It then tried 96 changes to the lowest. Another learned potential relaxed 144 more starts. DFT relaxed 2 of the proposed structures.", "known_errors": ["Against 9 binding energies of H, O and small molecules on Ru, Rh and Ir, derived from measurements, the mean absolute error was 0.33 eV (29% of the mean size) in rev-vdW-DF2, 0.49 (43%) in r²SCAN+rVV10, 0.33 (29%) in optB88-vdW and 0.29 (25%) in RPBE. In rev-vdW-DF2, all of them were too strong. RPBE's error is mostly that of NH₃ and two alkanes, which it binds too weakly or not at all. In rev-vdW-DF2, 7 differences between them of over 0.2 eV (0.61 on average) were 25% off, and 100% had the right sign. So rev-vdW-DF2 missed our pass mark (0.2 eV and 25%, with differences under 50% off and 85% right in sign). Trends between faces are barely tested. No measured case had a halogen, a precursor or a large ligand, or was on Mo or a compound.", "A random 75 early fragments were searched again, about three times as hard and from another seed. In rev-vdW-DF2 that found a state over 0.1 eV lower (3% of a mean formation energy) in 6 of them, by at most 0.8 eV. The larger ones among them had had about 50 to 65 starts on PET-MAD, where later ones have 112."], "formation_energy_eV": {"reaction": "3 CH4(g) + 2 NH3(g) → CH3NC(CH3)N* + 6 H2(g)", "rev-vdW-DF2": 0.92, "r²SCAN+rVV10": 1.27, "optB88-vdW": 0.7, "RPBE": 2.48, "range": "1.78 eV, 133% of their mean size (0.57 eV without RPBE)", "signs": "agree"}, "in_rev-vdW-DF2": {"bonded": "N to 1 Al; N to 2 Al", "bonds_to_the_slab_Å": {"N5–Al(s)": [1.95], "N11–Al(s)": [1.92, 1.94]}, "own_bonds_Å": {"C1–N5": 1.47, "N5–C6": 1.35, "C6–C7": 1.51, "C6–N11": 1.34}, "bader_charge_e": -1.71, "bader_charges_e": {"C1": 0.31, "N5": -1.37, "C6": 0.99, "C7": 0.01, "N11": -1.75}, "work_function_eV": {"clean": 4.22, "with_it": 3.52}, "largest_move_of_a_slab_atom_Å": 0.17, "poses_and_their_eV_above_it_on_the_structures_mesh": [["N to 1 Al; N to 2 Al", 0.0], ["N to 1 Al; C to 1 Al; N to 2 Al", 0.64]], "structure_Å": "C1 0.00 0.00 2.97; H2 -0.31 1.06 3.02; H3 -0.13 -0.46 3.96; H4 1.07 -0.02 2.72; N5 -0.74 -0.74 1.94; C6 -2.00 -1.14 2.19; C7 -2.73 -0.62 3.40; H8 -2.59 0.47 3.53; H9 -2.35 -1.11 4.31; H10 -3.80 -0.85 3.31; N11 -2.64 -1.98 1.36; Al(s) -0.18 -0.64 0.07; Al(s) -1.77 -3.00 -0.01; Al(s) -4.01 -1.50 0.09"}, "run_times": ["a search for a fragment's poses with the learned potential PET-MAD (95 atoms): 1,036 s on 16 vCPUs (Intel Xeon).", "relaxations with a learned potential, and not DFT (95 atoms): 17 s on one shared H100.", "rev-vdW-DF2 relaxation of a slab, 3 runs (84 to 95 atoms): 53 to 683 s each on 16 vCPUs (AMD EPYC, Intel Xeon).", "rev-vdW-DF2 single point on a slab, with a search for lower electronic states, 3 runs (84 to 95 atoms): 37 to 256 s each on 16 vCPUs (AMD EPYC, Intel Xeon).", "r²SCAN+rVV10 single point on a slab, with a search for lower electronic states, 2 runs (84 to 95 atoms): 130 to 300 s each on 16 vCPUs (AMD EPYC, Intel Xeon).", "optB88-vdW single point on a slab, with a search for lower electronic states, 2 runs (84 to 95 atoms): 73 to 241 s each on 16 vCPUs (Intel Xeon).", "RPBE single point on a slab, with a search for lower electronic states, 2 runs (84 to 95 atoms): 44 to 87 s each on 16 vCPUs (AMD EPYC, Intel Xeon).", "rev-vdW-DF2 force constants of an adsorbate by finite differences in the DFT code, 2 runs (95 atoms): 461 to 782 s each on 16 vCPUs (AMD EPYC, Intel Xeon)."]}